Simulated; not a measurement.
{"formula": "Fe3O3(PO4)", "space_group": "R3m", "property": "Bader charges", "method": {"name": "r²SCAN+U (U = 2.5 eV on Fe), with Bader's analysis of the density", "program": "our DFT code", "known_error": "In our tests on over 100 crystals, our DFT code's and VASP's mean charges of an element differed by 0.01 e in the median, and by about 0.3 e at most, in perchlorates, where our DFT code's match a calculation with all the electrons."}, "notes": ["Sites are numbered by element in the order of the structure's list, and are given only where an element's atoms differ by 0.05 e or more.", "A Bader charge is not an oxidation state: in a salt it's usually smaller, and in an alloy it also counts how the atoms share the space.", "Our own script averages the atoms' charges, and gives any maximum of the density on a bond between two like atoms of a non-metal or metalloid to those atoms.", "The remaining notes are on the crystal's structure and ground state.", "In our tests on oxides, the gap in r²SCAN with a U missed measured ones by 0.5 eV on average, and was about as often too wide as too narrow.", "r²SCAN+U can choose the wrong magnetic order, or give one to a crystal that really has none."], "values": {"mean_charges_e": {"Fe": 1.95, "P": 3.9, "O": -1.39}, "charges_of_unlike_sites_e": {"O1": -1.51, "O2": -1.23, "O3": -1.51}, "mean_basin_volumes_Å3": {"Fe": 8.6, "P": 2.7, "O": 14.2}}, "structure": {"cell": {"a": 8.03, "c": 6.871}, "sites": [["Fe", "9b", 0.1298, 0.8702, 0], ["P", "3a", 0, 0, 0.5922], ["O", "3a", 0, 0, 0.8223], ["O", "9b", 0.2066, 0.7934, 0.7745], ["O", "9b", 0.2283, 0.7717, 0.1966]], "relaxed_in": "r²SCAN+U (U = 2.5 eV on Fe)", "starting_structure": "a measured one from the Crystallography Open Database"}, "ground_state": {"method": "r²SCAN+U", "program": "our DFT code", "energy_above_hull_meV_per_atom": 6, "magnetic_order": "antiferromagnetic"}, "run_times": {"this_property": ["Our DFT code, r²SCAN+U single point with Bader charges (22 atoms, 175 k-points, spin-polarised): 15 s on 16 vCPUs (AMD EPYC)."]}}